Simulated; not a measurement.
{"formula": "K2Ni2NpS4", "space_group": "C2/m", "property": "effective masses", "method": {"name": "r²SCAN without spin–orbit coupling or phonons, as the bare bands' conductivity masses, averaged over each edge's carriers at 300 K", "program": "The DFT code and BoltzTraP2 26.3.1"}, "notes": ["A carrier's mass is the harmonic mean over directions.", "The distance to the next band is the least at one k-point, among the states within 0.1 eV of the edge.", "The masses are averaged over magnetic domains.", "The moments are held in their order, which a real crystal may have lost at 300 K. Another order, even of nearly the same energy, can halve or double a heavy mass.", "In reality an actinide's 5f bands are much changed by spin–orbit coupling and by correlation, which are left out, so the figures for any edge that is made of them are only a rough guide.", "The remaining notes are on the crystal's structure and ground state.", "A partly filled 5f shell has several states in r²SCAN, and a calculation can end in one that is up to 0.1 eV per atom above the lowest, with another gap and another ranking of the magnetic orders.", "The ground state's moments on neptunium are the spins alone, without the orbital moments that spin–orbit coupling brings. The real moments on neptunium, and their order, may be quite different, or they may vanish.", "r²SCAN puts the filled 5f levels of neptunium too high and the empty ones too low, so the real gap may be much wider than r²SCAN's.", "r²SCAN can choose the wrong magnetic order, or give one to a crystal that really has none."], "caution": "Some of these results are doubtful; see the notes after them.", "structure": {"cell": {"a": 14.223, "b": 3.865, "c": 7.612, "beta": 110.11}, "sites": [["K", "4i", 0.1333, 0, 0.5572], ["Ni", "4i", 0.3109, 0, 0.0081], ["Np", "2a", 0, 0, 0], ["S", "4i", 0.2011, 0, 0.1712], ["S", "4i", 0.4729, 0, 0.2299]], "relaxed_in": "r²SCAN", "starting_structure": "a calculated one from the Alexandria database"}, "values": {"electron_mass_mₑ": 3.3, "electron_masses_by_direction_mₑ": {"along b": 1.8, "at 10° from the normal to the bc plane": 3.6, "at 10° from c": 11}, "electron_density_of_states_mass_mₑ": 3.7, "effective_density_of_conduction_states_at_300_K_per_cm3": 1.8e+20, "distance_to_the_next_conduction_band_of_its_spin_eV": 0.14, "hole_mass_mₑ": 4.5, "hole_masses_by_direction_mₑ": {"along b": 3.0, "along a": 3.5, "normal to the ab plane": 28}, "hole_density_of_states_mass_mₑ": 7.7, "effective_density_of_valence_states_at_300_K_per_cm3": 5.4e+20, "distance_to_the_next_valence_band_of_its_spin_eV": 0.0}, "ground_state": {"method": "r²SCAN", "program": "dft", "energy_above_hull_meV_per_atom": 22, "magnetic_order": "antiferromagnetic"}, "notes_on_the_results": {"notes": ["The gap of these bands, 0.54 eV, is well under HSE06's, 1.70, so their edges may be other states than the real ones, or have other shapes.", "The real crystal may be a metal, without these band edges.", "The magnetic cell is twice as large as the crystal's primitive cell. That folds the bands, so the next band can be the same one, brought from another wavevector.", "The remaining notes are on the crystal's structure and ground state.", "In its magnetic order, a distortion strains the crystal by up to 0.5% and shifts atoms by up to 0.10 Å, which is averaged out in the structure that is given."], "on_the_method": {"known_error": "We have no test on magnets or on bands as narrow as its electrons' and holes', whose masses depend strongly on the functional, and whose real carriers often hop as small polarons."}}, "run_times": {"this_property": ["r²SCAN single point with band energies, 6 runs (18 atoms, 256 k-points, spin-polarised): from 2.5 min to 4.8 min (both of those: bands at 320 k-points) on 16 vCPUs, summing to 21 min.", "BoltzTraP2, band interpolation and Boltzmann transport (18 atoms, 16 bands, 584 irreducible k-points): 11 s on 4 vCPUs (Intel Xeon).", "Together these used 5.5 vCPU-hours."]}}